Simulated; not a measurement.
{"formula": "Ca2LaAg9", "space_group": "R-3m", "property": "relaxed structure and formation energy", "method": {"name": "r²SCAN", "program": "dft", "known_error": "On alloys and other crystals with few anions or none in our tests, it missed measured formation enthalpies by 0.05 eV per atom and volumes by 1.5% on average. Its competing phases and elements may have used any of our builds. Put on one zero, their energies agreed within 0.13 meV per atom in nine of ten, but about one magnetic run in fifty ended in another state."}, "notes": ["A learned potential took the relaxation's first steps, and DFT finished it. No distortion of lower symmetry was looked for, except any that an order of spins or orbitals brings, so the crystal may be unstable against one.", "The hull is built from a list of measured and predicted phases of these elements, in the same method. Most of those were relaxed by a learned potential and then loosely by DFT, which in a few left the potential's cell as it was.", "In our tests the cohesive energies of 22 transition metals missed by 0.4 eV per atom on average, and a compound carries its elements' errors in proportion.", "The states at the Fermi level are averaged over about 0.1 eV.", "A label such as Ag1 counts that element's sites, in the structure's order.", "The formation energy is relative to fcc Ca, double hcp La and fcc Ag.", "Our list of phases has no other structure of this formula, so none was compared."], "structure": {"cell": {"a": 5.673, "c": 27.777}, "sites": [["Ca", "6c", 0, 0, 0.1434], ["La", "3a", 0, 0, 0], ["Ag", "3b", 0, 0, 0.5], ["Ag", "6c", 0, 0, 0.3327], ["Ag", "18h", 0.166, 0.834, 0.2494]], "relaxed_in": "r²SCAN", "before_relaxation": {"source": "a calculated one from the Alexandria database", "space_group": "R-3m", "cell": {"a": 5.732, "c": 28.007}, "sites": [["Ca", "6c", 0, 0, 0.1428], ["La", "3a", 0, 0, 0], ["Ag", "3b", 0, 0, 0.5], ["Ag", "6c", 0, 0, 0.3329], ["Ag", "18h", 0.1657, 0.8343, 0.2492]]}}, "values": {"formation_energy_eV_per_atom": -0.22, "energy_above_hull_meV_per_atom": 28, "cohesive_energy_eV_per_atom": 3.05, "band_gap_eV": 0.0, "states_at_fermi_level_per_eV_per_atom": 0.53, "unenhanced_sommerfeld_coefficient_mJ_per_K2_per_mol_of_atoms": 1.25, "density_g_per_cm3": 7.66, "volume_Å3_per_atom": 21.51, "magnetic_order": "none", "dimensions_of_bonding": 3, "is_polar": false, "nearest_neighbours_Å": {"Ag–Ag": 2.82, "Ca–Ag": 3.28, "La–Ag": 3.28}, "neighbours": {"Ca": "12 Ag (6 at 3.28, 3 at 3.34 and 3 at 3.37 Å), 3 Ca at 3.52 Å and 1 La at 3.98 Å", "La": "18 Ag (6 at 3.28 and 12 at 3.67 Å) and 2 Ca at 3.98 Å", "Ag1": "6 Ag at 2.83 Å and 6 Ca at 3.34 Å [icosahedron]", "Ag2": "9 Ag (3 at 2.83, 3 at 2.87 and 3 at 3.28 Å) and 3 La at 3.28 Å", "Ag3": "7 Ag at 2.82 to 2.87 Å, 3 Ca (2 at 3.28 and 1 at 3.37 Å) and 2 La at 3.67 Å [icosahedron]"}, "lowest_mixture_of_other_formulas": [{"formula": "La14Ag51", "space_group": "P-6", "share_of_atoms": 0.387, "formation_energy_eV_per_atom": -0.253, "structure_is_from": "the Materials Project"}, {"formula": "Ca2Ag7", "space_group": "Cmcm", "share_of_atoms": 0.339, "formation_energy_eV_per_atom": -0.218, "structure_is_from": "the Materials Project"}, {"formula": "CaAg2", "space_group": "Imma", "share_of_atoms": 0.274, "formation_energy_eV_per_atom": -0.28, "structure_is_from": "the Materials Project"}], "energy_above_that_mixture_meV_per_atom": 28}, "notes_on_the_results": {"notes": ["No lower state came from starting with parallel spins."]}, "run_times": {"relaxation_and_ground_state": ["The learned potential PET-MAD, first guess at the structure, which DFT may not use (12 atoms): 13 s on 4 vCPUs (Intel Xeon).", "r²SCAN single point, 5 runs (12 atoms): from 8 s (196 k-points, light settings) to 31 s (196 k-points, spin-polarised, light settings) on 4 vCPUs, summing to 93 s.", "r²SCAN relaxation, 2 runs (12 atoms): 15 s (392 k-points, 4 steps) and 19 s (196 k-points, 5 steps) on 16 vCPUs (Intel Xeon).", "r²SCAN single point with band energies (12 atoms, 196 k-points, bands at 98 k-points): 21 s on 16 vCPUs (Intel Xeon).", "Together these used 22 vCPU-minutes."]}}